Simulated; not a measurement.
{"formula": "GeTeSe", "space_group": "Immm", "property": "lattice thermal conductivity", "of": {"temperature_K": 600}, "method": {"name": "the phonons' Boltzmann equation by relaxation times, with three-phonon and isotope scattering but none by electrons, and wave-like tunnelling between branches, on forces from r²SCAN+rVV10", "program": "The DFT code and phono3py 4.13, with our own scripts for the force constants", "known_error": "In our tests near 300 K, some in PBEsol, crystals that were too anharmonic for this method or had imaginary modes came out at 0.3 to 4 times the measured value."}, "notes": ["Te and Se are ordered here on sites with like surroundings, over which a real sample may mix them at random. The conductivity is the ordered model's. Scattering by disorder is left out, so the disordered alloy's may be several times lower, above all where it mixes unlike masses.", "The supercells' electrons are smeared by 0.2 eV, which weakens any anomaly that comes from the Fermi surface.", "Wavevectors q are in the reciprocal axes of the conventional cell.", "The values leave out spin–orbit coupling."], "caution": "Some of these results are doubtful; see the notes after them.", "values": {"conductivity_W_per_m_K": null}, "structure": {"cell": {"a": 3.752, "b": 7.76, "c": 12.373}, "sites": [["Ge", "4i", 0, 0, 0.1351], ["Te", "4g", 0, 0.2572, 0], ["Se", "4j", 0.5, 0, 0.2585]], "relaxed_in": "r²SCAN+rVV10", "starting_structure": "a calculated one from the Alexandria database"}, "ground_state": {"method": "r²SCAN+rVV10", "program": "dft", "energy_above_hull_meV_per_atom": 65, "magnetic_order": "none"}, "notes_on_the_results": {"notes": ["The conductivity isn't settled, since the fitted force constants give imaginary phonons, among them a long sound wave of 2i cm⁻¹ at q = (0, 2/9, 0) (in the Brillouin zone of Immm), moving the atoms mostly along a, with 46% of its kinetic energy on Te, 28% on Se and 26% on Ge, which may be the fit's error or a real instability.", "With the imaginary modes simply left out, phono3py gives 1.6 W/(m K) at 600 K, as a mean over directions, with principal values from 0.62 to 3.5. That is by relaxation times and tunnelling, and without four-phonon scattering. It may be far off, and counts as no value. In our test in DFT, five real crystals with modes of up to 110i cm⁻¹ came out at 0.3 to 1.9 times their measured conductivities.", "In r²SCAN+rVV10 the crystal has no gap, or one of under 0.1 eV. Heat that electrons carry, which is most of a good metal's, is left out, and so is their scattering of phonons. In our test, InAs, InSb and black phosphorus, whose calculated gaps are under 0.1 eV, came within 13% of their measured conductivities. Cu, TiC and θ-TaN came within 15% of the lattice's part in published calculations that have that scattering, but W was 4 times as high. Al was about 2 to 3.5 times as high as published even without it. TiN, HfN, TaC and NbC, which were checked for their high values, were 4 to 9 times as high as published lattice parts.", "In its harmonic spectrum, by frozen waves, a mode at Γ or on the zone's boundary is too soft, beside the calculation's noise, to be sure of its frequency or that it's real."]}, "run_times": {"this_property": ["Drawing of randomly displaced supercells: 1 s on 4 vCPUs (Intel Xeon).", "r²SCAN+rVV10 single point, 160 runs: from 7 s (18 atoms, 36 k-points) to 50 s (24 atoms, 28 k-points) on 16 vCPUs, summing to 48 min.", "phono3py, harmonic phonons, after a fit of force constants to given forces (6 atoms, 2,394 q-points): 15 s on 16 vCPUs (AMD EPYC).", "phono3py, phonon Boltzmann transport by relaxation times with three-phonon scattering, after a fit of force constants to given forces (6 atoms, 2,394 q-points): 3.5 min on 16 vCPUs (AMD EPYC).", "Together these used 14 vCPU-hours."]}}